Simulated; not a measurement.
{"formula": "Co3CuN", "space_group": "Pm-3m", "property": "surface energy and work function", "of": {"face": "(1 1 1)", "terminations": ["N, with Co3Cu at 1.07 Å beneath it as cut", "Co3Cu, with N at 1.07 Å beneath it as cut"]}, "method": {"name": "r²SCAN on a slab", "program": "dft", "known_error": "In our r²SCAN tests on four faces of Fe and Ni, work functions were 0.25 to 1.0 eV too low, and Fe's mean surface energy matched measurement; other magnets' are untested."}, "notes": ["The slab was started in the crystal's magnetic order, and no other was tried at the face.", "The surface stress is rough: in our test on one face of a metal, it went from 0.8 to 1.9 N/m with the mesh and the thickness.", "The moments are sizes, for each element's outermost atoms, however deep those lie. Each is within a sphere whose radius is about 0.4 of its atom's shortest bond, so a change in that bond at the face changes the value by that alone.", "The cut breaks 25.0 Co–Co (2.63 Å), 25.0 Co–Cu (2.63 Å) and 12.5 Co–N (1.86 Å) bonds per nm², for the two new faces together.", "The slab's two sides differ, so its energy and stress are their means, and any pair of numbers is in the order of the terminations.", "The slab is bare and stoichiometric. A learned potential (PET-OMat) chose its cut and starting positions, from which r²SCAN relaxed it, with its middle held. A reconstruction may have been missed, and no other thickness was tried.", "The remaining notes are on the crystal's structure and ground state.", "r²SCAN can give a metal moments that are too large, or that the real one lacks, and can choose the wrong order.", "r²SCAN puts the magnetic metals Cr, Fe and Co too low in energy beside many of their compounds, so this crystal's energy above the hull may be too high."], "values": {"mean_surface_energy_J_per_m2": 2.02, "work_function_eV": [5.6, 4.88], "mean_tensile_surface_stress_averaged_over_directions_N_per_m": 1.9, "outer_atoms_move_out_from_slab_middle_A": [{"N": -0.08}, {"Cu": -0.03, "Co": -0.1}], "moment_within_spheres_of_topmost_atoms_μB": [{"Co": 1.68}, {"Co": 1.76}], "their_moment_within_spheres_in_the_crystal_μB": [{"Co": 1.57}, {"Co": 1.57}]}, "structure": {"cell": {"a": 3.722}, "sites": [["Co", "3c", 0, 0.5, 0.5], ["Cu", "1a", 0, 0, 0], ["N", "1b", 0.5, 0.5, 0.5]], "relaxed_in": "r²SCAN", "starting_structure": "a calculated one from the Materials Cloud three-dimensional crystals database, as copied in the data set Massive Atomic Diversity", "slab": {"atoms": 25, "thickness_A": 10.7, "surface_cell": {"a": 5.26, "b": 5.26, "gamma": 60.0}}}, "ground_state": {"method": "r²SCAN", "program": "dft", "energy_above_hull_meV_per_atom": 51, "magnetic_order": "ferromagnetic"}, "notes_on_the_results": {"notes": ["Another cut of this face gives 1.99 J/m²."]}, "run_times": {"this_property": ["The learned potential PET-OMat, first guess at the structure, which DFT may not use (5 atoms): 14 s on 4 vCPUs (AMD EPYC).", "The learned potential PET-OMat, screening and relaxations of candidate slabs, 3 runs (at most 96 atoms): from 35 s (1 face) to 1.9 min (7 faces) on 16 vCPUs, summing to 3.2 min.", "r²SCAN relaxation in a fixed cell (15 atoms, 100 k-points, spin-polarised, cell with vacuum, 5 steps): 74 s on 4 vCPUs (AMD EPYC).", "r²SCAN relaxation in a fixed cell, 4 runs (spin-polarised, cell with vacuum): from 55 s (25 atoms, 49 k-points, 6 steps) to 5.9 min (50 atoms, 28 k-points, 7 steps) on 16 vCPUs (Intel Xeon), summing to 9.6 min.", "r²SCAN single point, 5 runs (spin-polarised): from 29 s (5 atoms, 4,050 k-points) to 3.2 min (10 atoms, 2,046 k-points) on 4 vCPUs, summing to 11 min.", "r²SCAN single point, 5 runs (spin-polarised): from 52 s (20 atoms, 165 k-points, cell with vacuum) to 8.3 min (50 atoms, 66 k-points, cell with vacuum) on 16 vCPUs, summing to 15 min.", "Together these used 8.2 vCPU-hours.", "These runs were for 5 cuts of its faces together."]}}